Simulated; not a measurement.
{"formula": "Ba3Mn2V4O14F2", "space_group": "C2/m", "property": "infrared spectrum", "method": {"name": "r²SCAN+U (U = 1.7 eV on Mn and 1 eV on V), from the harmonic vibrations at Γ and the Born charges, with those charges from Berry phases, and with the electronic permittivity in HSE06", "program": "dft", "known_error": "In our tests of r²SCAN on 200 measured infrared and Raman lines of 41 crystals, half of the frequencies were within 1.6% and nine in ten within 7%, soft ones worst, but no intensity was compared with a measurement; none of those tests was on a magnet."}, "notes": ["In our tests HSE06's electronic permittivity was 5% below the measured one in MnO, and 7 to 25% below PBEsol+U's in four oxides.", "By symmetry, the optical modes are 21Ag + 15Bg, seen in Raman spectra alone; and 14Au + 22Bu, seen in infrared spectra alone.", "Only a few kinds of bond are examined in naming a mode's motion, so it may also stretch others.", "The magnetic order has less symmetry than the atoms, and the modes are averaged over its domains, so any splitting that it causes is left out.", "The lines are at their harmonic, transverse frequencies. Stability away from Γ wasn't calculated. Intensities are areas, averaged over directions and for a mole of the formula as it's written. A relative one has the largest as 100, and is null where symmetry forbids the line. Brackets give the direction of the field that is absorbed. Only the main shares of the kinetic energy are given.", "The remaining notes are on the crystal's structure and ground state.", "In our tests on oxides of divalent Mn or Ni, the gap in r²SCAN with a U was mostly too narrow, by up to 1.8 eV.", "r²SCAN+U can choose the wrong magnetic order, or give one to a crystal that really has none."], "values": {"infrared_active_lines": 36, "strongest_line_cm-1": 821, "its_intensity_km_per_mol": 3284, "total_intensity_km_per_mol": 15075, "highest_polar_longitudinal_frequency_cm-1": 962, "lines": [{"frequency_cm-1": 53, "symmetry": "Au (∥ b)", "relative_intensity": 0, "raman_active": false, "kinetic_energy": "Ba 71%, O 20%"}, {"frequency_cm-1": 68, "symmetry": "Bg", "relative_intensity": null, "raman_active": true, "kinetic_energy": "Ba 37%, O 28%, V 25%"}, {"frequency_cm-1": 76, "symmetry": "Bu (⊥ b)", "relative_intensity": 0, "raman_active": false, "kinetic_energy": "Ba 82%"}, {"frequency_cm-1": 81, "symmetry": "Ag", "relative_intensity": null, "raman_active": true, "kinetic_energy": "Ba 75%"}, {"frequency_cm-1": 87, "symmetry": "Bg", "relative_intensity": null, "raman_active": true, "kinetic_energy": "Ba 47%, O 34%"}, {"frequency_cm-1": 92, "symmetry": "Bu (⊥ b)", "relative_intensity": 5, "raman_active": false, "kinetic_energy": "Ba 49%, O 26%, V 18%"}, {"frequency_cm-1": 96, "symmetry": "Ag", "relative_intensity": null, "raman_active": true, "kinetic_energy": "Ba 79%"}, {"frequency_cm-1": 98, "symmetry": "Au (∥ b)", "relative_intensity": 5, "raman_active": false, "kinetic_energy": "O 48%, Ba 29%, V 22%"}, {"frequency_cm-1": 110, "symmetry": "Bg", "relative_intensity": null, "raman_active": true, "kinetic_energy": "O 62%, V 33%", "motion": "turns V₂O₇ groups"}, {"frequency_cm-1": 113, "symmetry": "Bu (⊥ b)", "relative_intensity": 1, "raman_active": false, "kinetic_energy": "Ba 63%, Mn 25%"}, {"frequency_cm-1": 116, "symmetry": "Au (∥ b)", "relative_intensity": 2, "raman_active": false, "kinetic_energy": "O 50%, Ba 26%, V 21%"}, {"frequency_cm-1": 120, "symmetry": "Ag", "relative_intensity": null, "raman_active": true, "kinetic_energy": "O 37%, V 34%, Ba 24%", "motion": "shifts V₂O₇ groups"}, {"frequency_cm-1": 128, "symmetry": "Bg", "relative_intensity": null, "raman_active": true, "kinetic_energy": "O 77%", "motion": "turns V₂O₇ groups"}, {"frequency_cm-1": 130, "symmetry": "Bu (⊥ b)", "relative_intensity": 0, "raman_active": false, "kinetic_energy": "Ba 40%, Mn 25%, O 23%"}, {"frequency_cm-1": 130, "symmetry": "Au (∥ b)", "relative_intensity": 0, "raman_active": false, "kinetic_energy": "O 52%, Mn 20%, F 19%"}, {"frequency_cm-1": 131, "symmetry": "Ag", "relative_intensity": null, "raman_active": true, "kinetic_energy": "V 36%, O 34%, Mn 17%", "motion": "shifts V₂O₇ groups"}, {"frequency_cm-1": 138, "symmetry": "Bg", "relative_intensity": null, "raman_active": true, "kinetic_energy": "O 66%, F 17%"}, {"frequency_cm-1": 139, "symmetry": "Bu (⊥ b)", "relative_intensity": 9, "raman_active": false, "kinetic_energy": "Ba 56%, O 22%, V 20%"}, {"frequency_cm-1": 144, "symmetry": "Au (∥ b)", "relative_intensity": 0, "raman_active": false, "kinetic_energy": "O 42%, F 40%"}, {"frequency_cm-1": 151, "symmetry": "Ag", "relative_intensity": null, "raman_active": true, "kinetic_energy": "O 40%, V 30%, Mn 28%"}, {"frequency_cm-1": 159, "symmetry": "Bu (⊥ b)", "relative_intensity": 10, "raman_active": false, "kinetic_energy": "Mn 41%, O 22%, V 16%"}, {"frequency_cm-1": 174, "symmetry": "Au (∥ b)", "relative_intensity": 0, "raman_active": false, "kinetic_energy": "O 79%", "motion": "bends V₂O₇ groups"}, {"frequency_cm-1": 191, "symmetry": "Ag", "relative_intensity": null, "raman_active": true, "kinetic_energy": "Mn 37%, V 31%, O 30%"}, {"frequency_cm-1": 192, "symmetry": "Bu (⊥ b)", "relative_intensity": 4, "raman_active": false, "kinetic_energy": "Mn 39%, O 28%, V 26%"}, {"frequency_cm-1": 193, "symmetry": "Bg", "relative_intensity": null, "raman_active": true, "kinetic_energy": "O 50%, Mn 43%"}, {"frequency_cm-1": 196, "symmetry": "Au (∥ b)", "relative_intensity": 0, "raman_active": false, "kinetic_energy": "O 89%", "motion": "bends V₂O₇ groups"}, {"frequency_cm-1": 203, "symmetry": "Bg", "relative_intensity": null, "raman_active": true, "kinetic_energy": "F 70%, O 24%"}, {"frequency_cm-1": 211, "symmetry": "Ag", "relative_intensity": null, "raman_active": true, "kinetic_energy": "Mn 69%, O 17%"}, {"frequency_cm-1": 218, "symmetry": "Bg", "relative_intensity": null, "raman_active": true, "kinetic_energy": "O 50%, F 32%"}, {"frequency_cm-1": 222, "symmetry": "Bu (⊥ b)", "relative_intensity": 2, "raman_active": false, "kinetic_energy": "O 75%", "motion": "bends V₂O₇ groups"}, {"frequency_cm-1": 230, "symmetry": "Bu (⊥ b)", "relative_intensity": 6, "raman_active": false, "kinetic_energy": "O 49%, V 27%", "motion": "bends V₂O₇ groups"}, {"frequency_cm-1": 240, "symmetry": "Bu (⊥ b)", "relative_intensity": 2, "raman_active": false, "kinetic_energy": "F 46%, O 39%"}, {"frequency_cm-1": 241, "symmetry": "Au (∥ b)", "relative_intensity": 0, "raman_active": false, "kinetic_energy": "O 85%", "motion": "bends V₂O₇ groups"}, {"frequency_cm-1": 244, "symmetry": "Au (∥ b)", "relative_intensity": 31, "raman_active": false, "kinetic_energy": "Mn 60%, O 19%, F 19%"}, {"frequency_cm-1": 245, "symmetry": "Ag", "relative_intensity": null, "raman_active": true, "kinetic_energy": "O 84%", "motion": "bends V₂O₇ groups"}, {"frequency_cm-1": 251, "symmetry": "Ag", "relative_intensity": null, "raman_active": true, "kinetic_energy": "O 48%, V 43%", "motion": "bends V₂O₇ groups"}, {"frequency_cm-1": 252, "symmetry": "Bg", "relative_intensity": null, "raman_active": true, "kinetic_energy": "O 81%", "motion": "bends V₂O₇ groups"}, {"frequency_cm-1": 258, "symmetry": "Bg", "relative_intensity": null, "raman_active": true, "kinetic_energy": "F 58%, O 33%", "motion": "stretches Mn–F"}, {"frequency_cm-1": 272, "symmetry": "Ag", "relative_intensity": null, "raman_active": true, "kinetic_energy": "O 89%", "motion": "bends V₂O₇ groups"}, {"frequency_cm-1": 274, "symmetry": "Bu (⊥ b)", "relative_intensity": 9, "raman_active": false, "kinetic_energy": "O 55%, F 18%, V 15%", "motion": "bends V₂O₇ groups"}, {"frequency_cm-1": 316, "symmetry": "Au (∥ b)", "relative_intensity": 0, "raman_active": false, "kinetic_energy": "O 86%", "motion": "bends V₂O₇ groups"}, {"frequency_cm-1": 316, "symmetry": "Bu (⊥ b)", "relative_intensity": 10, "raman_active": false, "kinetic_energy": "F 73%", "motion": "stretches Mn–F"}, {"frequency_cm-1": 352, "symmetry": "Ag", "relative_intensity": null, "raman_active": true, "kinetic_energy": "F 92%", "motion": "stretches Mn–F"}, {"frequency_cm-1": 352, "symmetry": "Bg", "relative_intensity": null, "raman_active": true, "kinetic_energy": "O 94%", "motion": "bends V₂O₇ groups"}, {"frequency_cm-1": 358, "symmetry": "Bg", "relative_intensity": null, "raman_active": true, "kinetic_energy": "O 88%", "motion": "bends V₂O₇ groups"}, {"frequency_cm-1": 370, "symmetry": "Bu (⊥ b)", "relative_intensity": 7, "raman_active": false, "kinetic_energy": "O 84%", "motion": "bends V₂O₇ groups"}, {"frequency_cm-1": 373, "symmetry": "Au (∥ b)", "relative_intensity": 0, "raman_active": false, "kinetic_energy": "O 88%", "motion": "bends V₂O₇ groups"}, {"frequency_cm-1": 379, "symmetry": "Au (∥ b)", "relative_intensity": 0, "raman_active": false, "kinetic_energy": "O 89%", "motion": "bends V₂O₇ groups"}, {"frequency_cm-1": 381, "symmetry": "Ag", "relative_intensity": null, "raman_active": true, "kinetic_energy": "O 85%", "motion": "bends V₂O₇ groups"}, {"frequency_cm-1": 390, "symmetry": "Bu (⊥ b)", "relative_intensity": 7, "raman_active": false, "kinetic_energy": "O 86%", "motion": "bends V₂O₇ groups"}, {"frequency_cm-1": 393, "symmetry": "Bu (⊥ b)", "relative_intensity": 6, "raman_active": false, "kinetic_energy": "O 83%, V 16%", "motion": "bends V₂O₇ groups"}, {"frequency_cm-1": 395, "symmetry": "Ag", "relative_intensity": null, "raman_active": true, "kinetic_energy": "O 83%", "motion": "bends V₂O₇ groups"}, {"frequency_cm-1": 396, "symmetry": "Bg", "relative_intensity": null, "raman_active": true, "kinetic_energy": "O 82%", "motion": "bends V₂O₇ groups"}, {"frequency_cm-1": 406, "symmetry": "Ag", "relative_intensity": null, "raman_active": true, "kinetic_energy": "O 86%", "motion": "bends V₂O₇ groups"}, {"frequency_cm-1": 413, "symmetry": "Bu (⊥ b)", "relative_intensity": 3, "raman_active": false, "kinetic_energy": "O 83%", "motion": "bends V₂O₇ groups"}, {"frequency_cm-1": 423, "symmetry": "Ag", "relative_intensity": null, "raman_active": true, "kinetic_energy": "O 91%", "motion": "bends V₂O₇ groups"}, {"frequency_cm-1": 636, "symmetry": "Bu (⊥ b)", "relative_intensity": 7, "raman_active": false, "kinetic_energy": "O 67%, V 33%", "motion": "stretches V–O symmetrically"}, {"frequency_cm-1": 644, "symmetry": "Ag", "relative_intensity": null, "raman_active": true, "kinetic_energy": "O 69%, V 31%", "motion": "stretches V–O symmetrically"}, {"frequency_cm-1": 691, "symmetry": "Bu (⊥ b)", "relative_intensity": 76, "raman_active": false, "kinetic_energy": "O 73%, V 27%", "motion": "stretches V–O antisymmetrically"}, {"frequency_cm-1": 709, "symmetry": "Ag", "relative_intensity": null, "raman_active": true, "kinetic_energy": "O 72%, V 28%", "motion": "stretches V–O antisymmetrically"}, {"frequency_cm-1": 796, "symmetry": "Au (∥ b)", "relative_intensity": 33, "raman_active": false, "kinetic_energy": "O 66%, V 34%", "motion": "stretches V–O antisymmetrically"}, {"frequency_cm-1": 799, "symmetry": "Bg", "relative_intensity": null, "raman_active": true, "kinetic_energy": "O 65%, V 34%", "motion": "stretches V–O antisymmetrically"}, {"frequency_cm-1": 821, "symmetry": "Au (∥ b)", "relative_intensity": 100, "raman_active": false, "kinetic_energy": "O 65%, V 35%", "motion": "stretches V–O antisymmetrically"}, {"frequency_cm-1": 831, "symmetry": "Bg", "relative_intensity": null, "raman_active": true, "kinetic_energy": "O 64%, V 35%", "motion": "stretches V–O antisymmetrically"}, {"frequency_cm-1": 866, "symmetry": "Bu (⊥ b)", "relative_intensity": 18, "raman_active": false, "kinetic_energy": "O 92%", "motion": "stretches V–O"}, {"frequency_cm-1": 866, "symmetry": "Ag", "relative_intensity": null, "raman_active": true, "kinetic_energy": "O 92%", "motion": "stretches V–O"}, {"frequency_cm-1": 876, "symmetry": "Ag", "relative_intensity": null, "raman_active": true, "kinetic_energy": "O 71%, V 29%", "motion": "stretches V–O antisymmetrically"}, {"frequency_cm-1": 881, "symmetry": "Bu (⊥ b)", "relative_intensity": 46, "raman_active": false, "kinetic_energy": "O 80%, V 20%", "motion": "stretches V–O"}, {"frequency_cm-1": 893, "symmetry": "Ag", "relative_intensity": null, "raman_active": true, "kinetic_energy": "O 71%, V 29%", "motion": "stretches V–O antisymmetrically"}, {"frequency_cm-1": 899, "symmetry": "Bu (⊥ b)", "relative_intensity": 25, "raman_active": false, "kinetic_energy": "O 74%, V 26%", "motion": "stretches V–O"}, {"frequency_cm-1": 915, "symmetry": "Ag", "relative_intensity": null, "raman_active": true, "kinetic_energy": "O 82%, V 18%", "motion": "stretches V–O"}, {"frequency_cm-1": 918, "symmetry": "Bu (⊥ b)", "relative_intensity": 31, "raman_active": false, "kinetic_energy": "O 73%, V 27%", "motion": "stretches V–O"}]}, "structure": {"cell": {"a": 14.394, "b": 5.51, "c": 9.628, "beta": 107.06}, "sites": [["Ba", "2a", 0, 0, 0], ["Ba", "4i", 0.3941, 0, 0.6359], ["Mn", "4i", 0.1003, 0, 0.6603], ["V", "4i", 0.2376, 0, 0.2795], ["V", "4i", 0.3699, 0, 0.0892], ["O", "4i", 0.1208, 0, 0.2778], ["O", "4i", 0.2457, 0, 0.0964], ["O", "4i", 0.3869, 0, 0.925], ["O", "8j", 0.0729, 0.256, 0.8151], ["O", "8j", 0.2074, 0.2516, 0.6293], ["F", "4h", 0, 0.231, 0.5]], "relaxed_in": "r²SCAN+U (U = 1.7 eV on Mn and 1 eV on V)", "starting_structure": "a calculated one from the Open Quantum Materials Database"}, "ground_state": {"method": "r²SCAN+U", "program": "dft", "energy_above_hull_meV_per_atom": 0, "magnetic_order": "antiferromagnetic"}, "notes_on_the_results": {"notes": ["The Born charges, as means over directions and each element's atoms, are 2.85 for Ba, 2.67 for Mn, 3.38 for V, −1.75 for O and −1.46 for F. A line's dipole needn't follow from the mean Born charges, since their principal values run from 2.21 to 3.36 for Mn and from −3.51 to −0.61 for O."]}, "run_times": {"this_property": ["r²SCAN+U finite-difference Γ-point phonons with their ground state (50 atoms, 24 k-points, spin-polarised): 64 min on 16 vCPUs (AMD EPYC).", "r²SCAN+U single point with Berry-phase polarisation, 76 runs (50 atoms, 36 k-points, spin-polarised): 59 s to 4.2 min each on 16 vCPUs, summing to 1.7 h.", "HSE06 single point (50 atoms, 8 k-points, spin-polarised): 2.4 min on 16 vCPUs (AMD EPYC).", "HSE06 DFPT permittivity and Born charges with their ground state (50 atoms, 8 k-points, further k-points of its own for the field's response, spin-polarised): 21 min on 32 vCPUs (AMD EPYC).", "Together these used 57 vCPU-hours."]}}